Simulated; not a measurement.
{"formula": "Y3InO", "space_group": "P-1", "property": "magnetic ground state among collinear orders", "method": {"name": "r²SCAN+rVV10", "program": "dft", "known_error": "On metals with no moment on V to Ni or in an f shell in our tests, it told rightly whether a magnet has a net moment or is an antiferromagnet in 4 of 7, gave moments to 7 of 18 that have no magnetic order, and made weak magnets' moments several times too large. Its competing phases and elements may have used any of our builds. Put on one zero, their energies agreed within 0.13 meV per atom in nine of ten, but about one magnetic run in fifty ended in another state."}, "notes": ["The moments are spins alone, and a site's is that within a sphere whose radius is about 0.4 of its atom's shortest bond.", "A label such as Y1 counts that element's sites, in the structure's order."], "caution": "Some of these results are doubtful; see the notes after them.", "values": {"magnetic_order": "antiferromagnetic", "kind_of_order_is_decided_in_this_method": true, "net_moment_μB_per_formula_unit": 0.0, "site_moments_μB": {"Y1": [0.03, -0.03], "Y3": [0.03, -0.03], "O": [0.01, -0.01]}, "list_of_orders": [{"order": "the ground state's order (spins opposed in none of the Y1–Y1 pairs at 3.51 Å, all of the other Y1–Y3 pairs at 3.60 Å, all of the bridged Y1–Y3 pairs at 3.61 Å and all of the Y1–Y3 pairs at 3.78 Å)", "energy_meV_per_magnetic_atom": -6.0}, {"order": "spins opposed in none of the Y1–Y1 pairs at 3.51 Å, none of the other Y1–Y3 pairs at 3.60 Å, all of the bridged Y1–Y3 pairs at 3.61 Å and none of the Y1–Y3 pairs at 3.78 Å", "energy_meV_per_magnetic_atom": -5.6}, {"order": "spins opposed in all of the Y1–Y1 pairs at 3.51 Å, none of the other Y1–Y3 pairs at 3.60 Å, none of the bridged Y1–Y3 pairs at 3.61 Å and all of the Y1–Y3 pairs at 3.78 Å", "energy_meV_per_magnetic_atom": -4.9}, {"order": "parallel spins", "energy_meV_per_magnetic_atom": 0}]}, "structure": {"cell": {"a": 6.41, "b": 6.693, "c": 6.809, "alpha": 91.57, "beta": 117.09, "gamma": 98.69}, "sites": [["Y", "2i", 0.0262, 0.2086, 0.3604], ["Y", "2i", 0.1674, 0.3683, 0.9202], ["Y", "2i", 0.4164, 0.8927, 0.2147], ["In", "2i", 0.3978, 0.6234, 0.6044], ["O", "2i", 0.1079, 0.6832, 0.9658]], "relaxed_in": "r²SCAN+rVV10", "starting_structure": "a calculated one from the Alexandria database"}, "ground_state": {"method": "r²SCAN+rVV10", "program": "dft", "energy_above_hull_meV_per_atom": 70}, "notes_on_the_results": {"notes": ["By their coarse meshes of k-points, the list's energies can be several meV off.", "The crystal lies 70 meV per atom above another structure of this formula, one built by analogy with a form of Pr₃InO, in space group Pm-3m.", "Spins are parallel out to 3.48 Å, and opposed in all of the Y1–Y3 pairs at 3.61 Å and in none of the Y3–Y3 pairs at 3.71 Å. Each spin is spread over several atoms or lies between them. The spin density's absolute value adds up to 0.91 μB per formula unit, and the moments within atomic spheres, without their signs, to 0.08. The state that counts as parallel spins has a net moment of 0.68 μB per formula unit, though part of that state's own spin density is opposed, so that its absolute value adds up to 0.89. DFT often gives a metal weak moments that the real one lacks, so this one's may not be real.", "This is the lowest state found from 21 collinear starts. The list's distances and energies, per magnetic atom, are from rougher runs with fewer k-points, on the structure relaxed from parallel spins. With the two compared states relaxed and with the full k-points, this state lies 7.3 meV per magnetic atom below parallel spins. Most of the moment lies outside the spheres of the atoms that count as magnetic, so these energies aren't couplings between those atoms' spins. The list leaves out the starts that lost their opposed spins, or that were compared only on other k-points, and some higher states. The atoms that count as magnetic here are 2/3 of the Y."]}}